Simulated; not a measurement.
{"formula": "MgAl2O4", "space_group": "Cmcm", "property": "Seebeck coefficient against doping and temperature", "of": {"carriers": "electrons"}, "method": {"name": "Boltzmann equation at a constant relaxation time, on HSE06's bands with spin–orbit coupling, as our own script fitted them to its levels and r²SCAN's", "program": "The DFT code and BoltzTraP2 26.3.1", "known_error": "In our only tests with gaps over 1 eV in r²SCAN, on three oxides and TiCoSb, whose gaps reach 2.2 eV, it fell short of all 14 measured coefficients, typically by a third. Our checks add no k-points between the lines that a note describes, so a value can occasionally be off by several times what they show, above all where many bands cross near an edge, as in a supercell."}, "notes": ["Each mass is that of one parabolic band with as many electrons and the same conductivity or Seebeck coefficient.", "The values without an axis are for grains of all orientations side by side.", "While one sign of carrier conducts, the coefficient depends on how the relaxation time changes with energy, and not on its length. The second set of values has scattering in proportion to the density of states, which in doped crystals missed measurements by more, nearly always falling short, and sometimes had the wrong sign.", "The highest power factor is sought among the dopings of 10¹⁷ to 10²¹ per cm³ that give the coefficient the carriers' own sign, and leave the Fermi level within 0.5 eV of the gap.", "Doping only moves the Fermi level in the static crystal's bands, which is crude at 10²¹ per cm³. Phonon drag and polarons are left out, and whether the crystal can be so doped or so heated isn't calculated.", "The remaining notes are on the crystal's structure and ground state.", "The gap in r²SCAN is typically 20 to 30% too narrow, by our tests."], "values": {"net_doping_per_cm3": [1e+18, 1e+19, 1e+20, 1e+21], "seebeck_coefficient_microvolt_per_K": {"300 K": [-367, -180, -52, null], "600 K": [-457, -263, -99, null], "900 K": [-510, -314, -137, null]}, "seebeck_coefficient_with_scattering_by_density_of_states_microvolt_per_K": {"300 K": [-322, -141, -33, null], "600 K": [-410, -218, -66, null], "900 K": [-462, -267, -97, null]}, "seebeck_coefficient_by_axis_microvolt_per_K": {"a": {"300 K": [null, null, -52, null], "600 K": [-457, -263, -99, null], "900 K": [-510, -314, -137, null]}, "b": {"300 K": [-367, -180, -52, null], "600 K": [-456, -262, -98, null], "900 K": [-510, -314, -136, null]}, "c": {"300 K": [-367, null, -52, null], "600 K": [null, null, -99, null], "900 K": [-510, -314, -136, null]}}, "conductivity_over_relaxation_time_1e18_per_ohm_m_s": {"300 K": [0.075, 0.74, 7.1, null], "600 K": [0.073, 0.73, 7.0, null], "900 K": [0.071, 0.71, 6.9, null]}, "conductivity_over_relaxation_time_by_axis_1e18_per_ohm_m_s": {"a": {"300 K": [null, null, 7.7, null], "600 K": [0.08, 0.79, 7.6, null], "900 K": [0.078, 0.78, 7.5, null]}, "b": {"300 K": [0.073, 0.72, 6.9, null], "600 K": [0.071, 0.71, 6.8, null], "900 K": [0.069, 0.69, 6.7, null]}, "c": {"300 K": [0.07, null, 6.6, null], "600 K": [null, null, 6.5, null], "900 K": [0.067, 0.66, 6.4, null]}}, "fermi_level_above_the_conduction_band_bottom_eV": {"300 K": [-0.04, 0.03, 0.2, null], "600 K": [-0.14, -0.01, 0.19, null], "900 K": [-0.26, -0.08, 0.17, null]}, "conductivity_mass_in_electron_masses": {"300 K": [0.38, 0.38, 0.4, null], "600 K": [0.39, 0.39, 0.4, null], "900 K": [0.4, 0.4, 0.41, null]}, "seebeck_mass_in_electron_masses": {"300 K": [0.37, 0.37, 0.38, null], "600 K": [0.38, 0.38, 0.38, null], "900 K": [0.38, 0.38, 0.38, null]}, "highest_power_factor_over_relaxation_time_1e10_W_per_m_K2_s": {"300 K": 2.5, "600 K": 7.1, "900 K": 13}, "doping_at_that_power_factor_per_cm3": {"300 K": 2e+19, "600 K": 6e+19, "900 K": 1e+20}, "seebeck_coefficient_at_that_power_factor_microvolt_per_K": {"300 K": -132, "600 K": -133, "900 K": -134}, "gap_of_these_bands_eV": 7.12}, "structure": {"cell": {"a": 2.775, "b": 9.17, "c": 9.372}, "sites": [["Mg", "4c", 0, 0.1113, 0.25], ["Al", "8f", 0, 0.3656, 0.0731], ["O", "4a", 0, 0, 0], ["O", "4c", 0, 0.4518, 0.25], ["O", "8f", 0, 0.2699, 0.6101]], "relaxed_in": "r²SCAN", "starting_structure": "a calculated one from the Open Quantum Materials Database"}, "ground_state": {"method": "r²SCAN", "program": "dft", "energy_above_hull_meV_per_atom": 97, "magnetic_order": "none"}, "notes_on_the_results": {"notes": ["The bands are r²SCAN's, corrected by a fit to HSE06's own levels at 60 k-points. Near the edges the fit misses a point that is left out of it by about 7 meV, on average.", "The bands have a gap of 7.12 eV, against a gap of 6.16 eV in r²SCAN with spin–orbit coupling.", "Within 0.3 eV of their bottom, the conduction bands have minima at Γ (one valley).", "The sums count the calculated bands' states within 1.2 eV of the band edges, with BoltzTraP2's limit on the Fermi function's argument (fd._FD_XMAX) set to 60. For the second set, our script finds the mean squared velocity at each energy in bins of 0.005 meV, on up to eight randomly shifted k-meshes.", "BoltzTraP2 interpolated the bands from 768 k-points that symmetry leaves distinct, and misses further points near the edges by about 1 meV. The crystal's lattice planes lie up to 9.4 Å apart, so each k-point near a band edge was put on a line of 12 across the zone, at right angles to those planes. As a check, the sums were repeated with lines of half as many, and with a Fourier series that is smoother from one line to the next, each time with other random shifts. That changes the given tables of Seebeck coefficients and conductivities by 5% or less, with a coefficient's size taken as at least 86 μV/K and at most 500. Any that it changes by over 5%, or doesn't give, is null, as is an axis's coefficient wherever its conductivity is. So is any mass or power factor that rests on one, or itself changes by over 10%, or whose best doping isn't settled.", "A Seebeck coefficient is also null where the Fermi level would lie over 0.5 eV beyond the gap, which wasn't calculated.", "The remaining notes are on the crystal's structure and ground state.", "The crystal lies 97 meV per atom above another structure of this formula, a measured one (COD 9005807) in space group Fd-3m."]}, "run_times": {"this_property": ["r²SCAN+SOC single point with band energies, 9 runs (14 atoms, 80 k-points): from 5 s (bands at 16 k-points) to 61 s (bands at 170 k-points) on 16 vCPUs, summing to 4.2 min.", "Gaussian-process model of a hybrid's correction to the bands, 3 runs: 2 s each on 4 vCPUs (Intel Xeon), summing to 6 s.", "HSE06+SOC single point with band energies, 2 runs (14 atoms, 40 k-points, light settings): 53 s (bands at 19 k-points) and 55 s (bands at 24 k-points) on 16 vCPUs.", "BoltzTraP2, band interpolation and Boltzmann transport, 3 runs (14 atoms, 10 bands): from 28 s (768 irreducible k-points) to 32 s (499 irreducible k-points) on 4 vCPUs (Intel Xeon), summing to 90 s.", "BoltzTraP2, band interpolation and search for valleys (14 atoms, 10 bands, 262 irreducible k-points): 5 s on 4 vCPUs (Intel Xeon).", "Together these used 1.7 vCPU-hours."]}}